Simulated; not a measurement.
{"formula": "LaYCu2O2Te2", "space_group": "P4mm", "property": "dielectric response", "method": {"name": "r²SCAN perturbation theory, at 0 K", "program": "dft", "known_error": "In our tests against measurements, in r²SCAN, electronic permittivities over 5, in transition metals' compounds, were typically 16% too high (12 crystals), and static ones under 20 in those compounds were 13% off (10, mostly measured at room temperature)."}, "notes": ["In our tests on crystals that have gaps under 1.5 eV and no Pb or Bi, the electronic permittivity was up to 40% off.", "Our six compounds of Cu had electronic permittivities 15 to 38% too high.", "The indices and the reflectance, at normal incidence, hold well below the gap and above the vibrations, and the polarisability is by Clausius and Mossotti's relation. A single permittivity is a mean over directions, and the single index and the reflectance follow from the mean electronic permittivity. The principal indices are listed lowest first, and the birefringence is their spread.", "Tensors have x along a and y in the plane of a and b, and a Born tensor is that of the atom at its site's listed position, with a row for each direction of the field. An element's sites are numbered in the structure's order.", "The listed frequencies are harmonic, at Γ and transverse, with each degenerate set given once. Stability away from Γ wasn't calculated.", "The values leave out spin–orbit coupling.", "The remaining notes are on the crystal's structure and ground state.", "r²SCAN puts Cu's and Ag's filled d levels too high, so such a compound's gap is typically 0.6 to 1.1 eV too narrow, and can close.", "With spin–orbit coupling a gap in r²SCAN is usually too narrow, so it needn't be nearer the real one than the gap without."], "caution": "Some of these results are doubtful; see the notes after them.", "values": {"static_permittivity": 19.4, "electronic_permittivity": 8.06, "ionic_permittivity": 11.3, "refractive_index": 2.84, "principal_refractive_indices": [2.699, 2.907, 2.907], "birefringence": 0.208, "reflectance_below_the_gap": 0.23, "electronic_polarisability_Å3_per_formula_unit": 26.2, "static_permittivity_tensor": [[20.5, 0, 0], [0, 20.5, 0], [0, 0, 17.1]], "electronic_permittivity_tensor": [[8.45, 0, 0], [0, 8.45, 0], [0, 0, 7.28]], "born_charges_e": [{"site": "La", "mean": 4.74, "tensor": [[4.51, 0, 0], [0, 4.51, 0], [0, 0, 5.21]]}, {"site": "Y", "mean": 4.71, "tensor": [[4.63, 0, 0], [0, 4.63, 0], [0, 0, 4.87]]}, {"site": "Cu", "mean": 0.83, "tensor": [[0.97, 0, 0], [0, 0.87, 0], [0, 0, 0.65]]}, {"site": "O", "mean": -3.39, "tensor": [[-3.23, 0, 0], [0, -3.05, 0], [0, 0, -3.89]]}, {"site": "Te1", "mean": -2.18, "tensor": [[-2.41, 0, 0], [0, -2.41, 0], [0, 0, -1.73]]}, {"site": "Te2", "mean": -2.14, "tensor": [[-2.29, 0, 0], [0, -2.29, 0], [0, 0, -1.86]]}], "infrared_active_frequencies_cm-1": [34, 61, 85, 115, 131, 141, 142, 147, 203, 309, 425, 443], "permittivity_that_each_adds": [0.38, 1.84, 1.19, 2.36, 0.05, 0.0, 0.03, 0.83, 0.0, 3.39, 1.26, 0.0], "other_optical_frequencies_cm-1": [108, 318], "highest_polar_longitudinal_frequency_cm-1": 527}, "structure": {"cell": {"a": 4.079, "c": 9.401}, "sites": [["La", "1a", 0, 0, 0], ["Y", "1b", 0.5, 0.5, 0.24], ["Cu", "2c", 0.5, 0, 0.6211], ["O", "2c", 0.5, 0, 0.1323], ["Te", "1a", 0, 0, 0.4416], ["Te", "1b", 0.5, 0.5, 0.7997]], "relaxed_in": "r²SCAN", "starting_structure": "a calculated one from the Open Quantum Materials Database"}, "ground_state": {"method": "r²SCAN", "program": "dft", "energy_above_hull_meV_per_atom": 38, "magnetic_order": "none"}, "notes_on_the_results": {"notes": ["The k-mesh may be coarse for the vibrations. It wasn't refined further, since a small error in their forces would change the static permittivity by under 4%.", "Of the 11.3 that the ions add to the mean permittivity, 3.39 comes from the vibration at 309 cm⁻¹ (kinetic energy 89% O), 2.36 from that at 115 cm⁻¹ (51% Cu and 46% Te) and 1.84 from that at 61 cm⁻¹ (33% Cu, 24% Y, 24% La and 13% Te). The lowest vibration that adds 0.1 or more is at 34 cm⁻¹ (53% Cu and 43% Te), and adds 0.38. The polar vibrations' mean frequency, weighted by what each adds and taken over inverse squares, is 95 cm⁻¹.", "The lowest optical vibration's kinetic energy is 53% Cu and 43% Te, and the highest one's 100% O.", "In this method a strain lowers the structure's energy, so it is mechanically unstable, and these values are for it undistorted."]}, "run_times": {"this_property": ["r²SCAN DFPT Γ-point phonons, permittivity and Born charges with their ground state (8 atoms, 100 k-points, further k-points of its own for the field's response): 36 s on 16 vCPUs (AMD EPYC)."]}}